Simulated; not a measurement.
{"formula": "Ni8Rh6Pt", "space_group": "P-1", "property": "relaxed structure and formation energy", "method": {"name": "r²SCAN", "program": "dft", "known_error": "On magnetic metals in our tests, it missed measured formation enthalpies by 0.08 eV per atom and volumes by 2% on average. Its competing phases and elements may have used any of our builds. Put on one zero, their energies agreed within 0.13 meV per atom in nine of ten, but about one magnetic run in fifty ended in another state."}, "notes": ["A learned potential took the relaxation's first steps, and DFT finished it. No distortion of lower symmetry was looked for, except any that an order of spins or orbitals brings, so the crystal may be unstable against one.", "The values with spin–orbit coupling rest on a further run, with no atom moved and the spins started along c. All the others leave it out.", "The hull is built from a list of measured and predicted phases of these elements, in the same method. Most of those were relaxed by a learned potential and then loosely by DFT, which in a few left the potential's cell as it was.", "In our tests the cohesive energies of 22 transition metals missed by 0.4 eV per atom on average, and a compound carries its elements' errors in proportion.", "The states at the Fermi level are averaged over about 0.1 eV.", "A label such as Ni1 counts that element's sites, in the structure's order.", "The formation energy is relative to ferromagnetic fcc Ni, fcc Rh and fcc Pt.", "Our list of phases has no other structure of this formula, so none was compared.", "The magnetic orders were compared without spin–orbit coupling, which is strong on Rh, and can change which is lowest.", "r²SCAN can give a metal moments that are too large, or that the real one lacks, and can choose the wrong order."], "structure": {"cell": {"a": 4.512, "b": 6.866, "c": 6.868, "alpha": 73.58, "beta": 71.15, "gamma": 70.9}, "sites": [["Ni", "2i", 0.0001, 0.6669, 0.6669], ["Ni", "2i", 0.397, 0.0029, 0.2006], ["Ni", "2i", 0.4019, 0.3355, 0.5316], ["Ni", "2i", 0.4023, 0.6686, 0.8611], ["Rh", "2i", 0.2024, 0.6557, 0.2762], ["Rh", "2i", 0.2066, 0.9973, 0.5948], ["Rh", "2i", 0.209, 0.3372, 0.9333], ["Pt", "1a", 0, 0, 0]], "relaxed_in": "r²SCAN", "before_relaxation": {"source": "a calculated one from the Alexandria database", "space_group": "P-1", "cell": {"a": 4.548, "b": 6.927, "c": 6.932, "alpha": 73.39, "beta": 70.87, "gamma": 71.07}, "sites": [["Ni", "2i", 0.0007, 0.6673, 0.6672], ["Ni", "2i", 0.3989, 0.0016, 0.201], ["Ni", "2i", 0.4046, 0.3345, 0.5312], ["Ni", "2i", 0.4052, 0.6675, 0.8617], ["Rh", "2i", 0.2016, 0.6572, 0.2746], ["Rh", "2i", 0.2046, 0.9986, 0.5957], ["Rh", "2i", 0.2065, 0.3373, 0.9328], ["Pt", "1a", 0, 0, 0]]}}, "values": {"formation_energy_eV_per_atom": 0.004, "energy_above_hull_meV_per_atom": 29, "cohesive_energy_eV_per_atom": 5.03, "band_gap_eV": 0.0, "states_at_fermi_level_per_eV_per_atom": 1.01, "unenhanced_sommerfeld_coefficient_mJ_per_K2_per_mol_of_atoms": 2.38, "density_g_per_cm3": 11.41, "volume_Å3_per_atom": 12.43, "magnetic_order": "ferromagnetic", "kind_of_order_is_decided_in_this_method": true, "net_moment_μB_per_formula_unit": 12.94, "formation_energy_with_spin_orbit_eV_per_atom": 0.004, "band_gap_with_spin_orbit_eV": 0.0, "states_at_fermi_level_with_spin_orbit_per_eV_per_atom": 1.04, "dimensions_of_bonding": 3, "is_polar": false, "nearest_neighbours_Å": {"Ni–Rh": 2.5, "Rh–Rh": 2.55, "Ni–Pt": 2.6}, "neighbours": {"Ni1 and Ni3": "6 Rh at 2.50 to 2.62 Å and 6 Ni at 2.56 to 2.62 Å [cuboctahedron]", "Ni2": "6 Rh at 2.56 to 2.66 Å, 4 Ni (2 at 2.58 and 2 at 2.62 Å) and 2 Pt at 2.60 and 2.62 Å [cuboctahedron]", "Ni4": "6 Rh at 2.56 to 2.68 Å, 5 Ni at 2.56 to 2.65 Å and 1 Pt at 2.61 Å [cuboctahedron]", "Rh1 and Rh3": "8 Ni at 2.50 to 2.68 Å, 3 Rh at 2.58 to 2.67 Å and 1 Pt at 2.65 to 2.68 Å [cuboctahedron]", "Rh2": "3 Rh (1 at 2.55, 1 at 2.58 and 1 at 2.67 Å), 8 Ni at 2.56 to 2.63 Å and 1 Pt at 2.64 Å [cuboctahedron]", "Pt": "6 Ni (2 at 2.60, 2 at 2.61 and 2 at 2.62 Å) and 6 Rh (2 at 2.64, 2 at 2.65 and 2 at 2.68 Å) [cuboctahedron]"}, "lowest_mixture_of_other_formulas": [{"formula": "Ni4Rh", "space_group": "I4/m", "share_of_atoms": 0.417, "formation_energy_eV_per_atom": -0.002, "structure_is_from": "Alexandria"}, {"formula": "Rh", "share_of_atoms": 0.317}, {"formula": "Ni3Pt", "space_group": "Pm-3m", "share_of_atoms": 0.267, "formation_energy_eV_per_atom": -0.09, "structure_is_from": "the Materials Project"}], "energy_above_that_mixture_meV_per_atom": 29}, "run_times": {"relaxation_and_ground_state": ["The learned potential PET-OMat, first guess at the structure, which DFT may not use (15 atoms): 8 s on 4 vCPUs (Intel Xeon).", "r²SCAN single point, 54 runs: from 10 s (15 atoms, 60 k-points, spin-polarised) to 11 min (60 atoms, 4×4×4 k-mesh, spin-polarised, light settings) on 16 vCPUs, summing to 71 min.", "r²SCAN relaxation, 2 runs (spin-polarised, 5 steps): 92 s (15 atoms, 240 k-points) and 1.8 min (30 atoms, 120 k-points) on 16 vCPUs (Intel Xeon).", "r²SCAN single point with band energies, 3 runs (15 atoms, 539 k-points, spin-polarised): from 1.8 min (bands at 232 k-points) to 2.9 min (bands at 231 k-points) on 16 vCPUs, summing to 6.8 min.", "r²SCAN single point with density of states (15 atoms, 108 k-points, 864-point k-mesh for the density of states, spin-polarised): 69 s on 16 vCPUs (Intel Xeon).", "r²SCAN+SOC single point with density of states (15 atoms, 108 k-points, 864-point k-mesh for the density of states): 7.0 min on 16 vCPUs (Intel Xeon).", "Together these used 24 vCPU-hours."]}}